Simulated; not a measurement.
{"formula": "CuGa2AsSe2", "space_group": "Cmc2_1", "property": "orbital make-up of the electronic states", "method": {"name": "r²SCAN, with Löwdin's projections of the states", "program": "our DFT code", "known_error": "In our tests on 61 crystals, our DFT code and VASP agreed within 0.05 eV on a centre and 1 point on a share nine times in ten, but another choice of orbitals often changes a share by 10 to 60% of itself, and typically moves a centre by 0.1 eV, or by 0.3 for an early metal's d and 0.7 for a metal's p."}, "notes": ["Our DFT code projects the states on free atoms' orbitals, made orthogonal by Löwdin's method, and our own script averages over energy, so counts and shares are approximate.", "A shell's centre is the mean energy of the middle 80% of its filled states, over all its element's atoms, and its marks are the means around their 10% and 90% points. Its count includes its share of the bonds, so a formally empty shell has one too.", "Energies are from the valence-band top, and states are counted down to −12 eV, or −17 for Ga 4s, Ga 4p, As 4s, As 4p and Se 4p. A shell may have gaps between its marks, so its centre is a mean and needn't be a level. Weight in a distant band can pull a mark far out, and the centre too.", "The shares of the highest filled and the lowest empty state are means over any states that are degenerate with them. Those within 0.3 eV can differ, since a flatter band nearby can outweigh that state.", "The rest of the states lies in shells that aren't named, such as most elements' outer s, or in no orbital, as between the atoms. Most metals' empty p shells aren't projected on, so their neighbours' counts and shares take in part of that weight.", "These states are calculated without spin–orbit coupling, which would split Se 4p.", "The remaining notes are on the crystal's structure and ground state.", "r²SCAN puts Cu's and Ag's filled d levels too high, so such a compound's gap is typically 0.6 to 1.1 eV too narrow, and can close."], "caution": "Some of these results are doubtful; see the notes after them.", "structure": {"cell": {"a": 11.905, "b": 6.869, "c": 6.599}, "sites": [["Cu", "4a", 0, 0.1682, 0], ["Ga", "8b", 0.1553, 0.3238, 0.4846], ["As", "4a", 0, 0.1472, 0.3544], ["Se", "8b", 0.1669, 0.3335, 0.8659]], "relaxed_in": "r²SCAN", "starting_structure": "a calculated one from the Alexandria database"}, "values": {"filled_shells": {"Cu 3d": {"electrons_per_atom": 9.8, "centre_eV": -2.2, "lower_mark_eV": -3.5, "upper_mark_eV": -1.1}, "Ga 4s": {"electrons_per_atom": 1.1, "centre_eV": -7.49, "lower_mark_eV": -13.3, "upper_mark_eV": -3.0}, "Ga 4p": {"electrons_per_atom": 1.7, "centre_eV": null, "lower_mark_eV": null, "upper_mark_eV": -1.9}, "As 4s": {"electrons_per_atom": 1.6, "centre_eV": -10.96, "lower_mark_eV": -11.8, "upper_mark_eV": -4.8}, "As 4p": {"electrons_per_atom": 3.9, "centre_eV": -2.97, "lower_mark_eV": -6.0, "upper_mark_eV": -0.5}, "Se 4p": {"electrons_per_atom": 4.5, "centre_eV": -4.32, "lower_mark_eV": -7.2, "upper_mark_eV": -1.9}}, "shares_within_0.3_eV_of_the_valence_band_top_percent": {"As 4p": 41, "Cu 3d": 29, "Se 4p": 16, "Ga 4p": 6, "As 4s": 2, "Ga 4s": 1, "the rest": 6}, "shares_within_0.3_eV_of_the_conduction_band_bottom_percent": {"Ga 4s": 23, "As 4p": 21, "Se 4p": 10, "Ga 4p": 7, "Cu 3d": 5, "As 4s": 4, "the rest": 28}, "shares_of_the_highest_filled_state_percent": {"As 4p": 53, "Cu 3d": 27, "Se 4p": 9, "Ga 4p": 2, "As 4s": 1, "Ga 4s": 1, "the rest": 6}, "shares_of_the_lowest_empty_state_percent": {"As 4p": 24, "Ga 4s": 22, "Ga 4p": 7, "Cu 3d": 5, "As 4s": 5, "Se 4p": 4, "the rest": 33}}, "ground_state": {"method": "r²SCAN", "program": "our DFT code", "energy_above_hull_meV_per_atom": 99, "magnetic_order": "none"}, "notes_on_the_results": {"notes": ["Part of Ga 4p lies far down, among the s bands, which pull its lower mark down to −14.3 eV, and can pull its centre too, which comes out at −6.05 eV, so neither is given as a value.", "At the conduction-band bottom the band is so light that few k-points lie near it, so the shares within 0.3 eV of it may be off by 10 points."]}, "run_times": {"this_property": ["Our DFT code, r²SCAN single point with density of states (12 atoms, 5×5×5 k-mesh, 900-point k-mesh for the density of states): 55 s on 16 vCPUs (AMD EPYC)."]}}